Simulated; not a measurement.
{"formula": "InS", "space_group": "Pnnm", "property": "vacancy", "of": {"defect": "S vacancy", "charge": 0}, "method": {"name": "r²SCAN supercell, relaxed in a fixed cell", "program": "dft", "known_error": "In 25 pure metals the vacancy's energy was 0.3 eV from the measured one on average and up to 1.1 eV off, and five vacancies other than O's in compounds with a gap were 0.2 to 1.1 eV too low; no alloy or metallic compound was checked, and of magnetic compounds only two oxides, whose O vacancies were 0.3 and 0.9 eV too high."}, "notes": ["It is in a supercell of 64 atoms that repeats every 12.3 Å.", "In the compound the chemical potential of S is at most its element's, and wherever it is lower, the vacancy costs less by as much.", "Only the neutral defect was calculated, though in a crystal with a gap a charged one may cost less.", "The remaining notes are on the crystal's structure and ground state.", "The gap in r²SCAN is typically 20 to 30% too narrow, by our tests."], "caution": "The crystal's structure or ground state is in some doubt; see the notes after the results.", "values": {"formation_energy_with_its_atom_put_in_its_element_eV": 2.57, "the_same_with_no_atom_moved_eV": 3.1, "element_as": "orthorhombic S₈ (space group Fddd)", "change_of_net_moment_muB": 0.0}, "structure": {"cell": {"a": 4.706, "b": 10.657, "c": 3.964}, "sites": [["In", "4g", 0.124, 0.1194, 0], ["S", "4g", 0.0419, 0.6552, 0]], "relaxed_in": "r²SCAN", "starting_structure": "a measured one from the Crystallography Open Database"}, "ground_state": {"method": "r²SCAN", "program": "dft", "energy_above_hull_meV_per_atom": 0, "magnetic_order": "none"}, "notes_on_the_results": {"notes": ["Relaxing moves the nearest atoms: 3 In by 0.34 Å inwards on average. The distances that shorten by 0.4 Å or more, to under 3.6 Å, are 1 In–In from 3.96 to 3.30 Å and 2 In–In from 4.15 to 3.49 Å.", "The crystal's gap in r²SCAN is 1.79 eV, and the vacancy leaves no level deep in it, and no free electrons or holes. Its empty levels lie down to about 0.2 eV under the conduction band, and its filled levels lie in the valence band or near it, so any electrons that it frees have gone there.", "A learned potential (PET-OMat) gave DFT its first guess, and found no other low minimum by pushing the atoms around this vacancy. From the undistorted crystal, DFT reached the same energy.", "The remaining notes are on the crystal's structure and ground state.", "Its volume ends 7% larger than in the measured structure from which it began, which is beyond the usual error."]}, "run_times": {"this_property": ["The learned potential PET-OMat, relaxations of a supercell with a vacancy (63 atoms, 1 defect position): 38 s on 16 vCPUs (AMD EPYC).", "r²SCAN relaxation in a fixed cell, 3 runs (4 k-points): from 71 s (64 atoms, 4 steps) to 3.6 min (63 atoms, 7 steps) on 16 vCPUs, summing to 6.3 min.", "r²SCAN single point, 5 runs (63 atoms): from 66 s to 85 s (both of those: 4 k-points, spin-polarised) on 16 vCPUs, summing to 6.0 min.", "r²SCAN single point, 3 runs: from 2 s (8 atoms, 32 k-points) to 57 s (63 atoms, 4 k-points) on 4 vCPUs (AMD EPYC), summing to 63 s.", "Together these used 3.5 vCPU-hours.", "Its runs, timed or not, include those on the perfect crystal, but not any shared ones behind its element's energy."]}}